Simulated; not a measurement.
{"formula": "Sr2AgGa4Al3", "space_group": "P-4m2", "property": "electric field gradients and quadrupole couplings", "method": {"name": "r²SCAN", "program": "dft", "known_error": "In our tests on 74 crystals, 83 quadrupole couplings of various elements lay typically 10% from the measured ones, and within 25% four times in five, though small ones can be far off."}, "notes": ["The gradients are for atoms at rest. Vzz is the tensor's principal value of largest size. A coupling is the size of eQVzz/h, for the isotope's tabulated quadrupole moment Q (Stone, IAEA, INDC(NDS)-0833, 2021). A site's number counts its element's sites in the structure's order."], "caution": "Some of these results are doubtful; see the notes after them.", "structure": {"cell": {"a": 4.411, "c": 10.971}, "sites": [["Sr", "2g", 0, 0.5, 0.2521], ["Ag", "1a", 0, 0, 0], ["Ga", "1c", 0.5, 0.5, 0.5], ["Ga", "1d", 0, 0, 0.5], ["Ga", "2g", 0, 0.5, 0.8652], ["Al", "1b", 0.5, 0.5, 0], ["Al", "2g", 0, 0.5, 0.6314]], "relaxed_in": "r²SCAN", "starting_structure": "a calculated one from the Alexandria database"}, "values": {"sites": {"Sr": {"Vzz_1e21_V_per_m2": 1.78, "asymmetry": 0.84, "isotope": "87Sr", "quadrupole_coupling_size_MHz": 13.2, "highest_NQR_line_MHz": 2.06}, "Ag": {"Vzz_1e21_V_per_m2": -2.41, "asymmetry": 0.0}, "Ga1": {"Vzz_1e21_V_per_m2": -7.19, "asymmetry": 0.0, "isotope": "69Ga", "quadrupole_coupling_size_MHz": 29.7, "highest_NQR_line_MHz": 14.9}, "Ga2": {"Vzz_1e21_V_per_m2": -7.0, "asymmetry": 0.0, "isotope": "69Ga", "quadrupole_coupling_size_MHz": 28.9, "highest_NQR_line_MHz": 14.5}, "Ga3": {"Vzz_1e21_V_per_m2": 2.01, "asymmetry": 0.63, "isotope": "69Ga", "quadrupole_coupling_size_MHz": 8.31, "highest_NQR_line_MHz": 4.42}, "Al1": {"Vzz_1e21_V_per_m2": -1.32, "asymmetry": 0.0, "Vzz_axis": "along c", "isotope": "27Al", "quadrupole_coupling_size_MHz": 4.68, "highest_NQR_line_MHz": 1.41}, "Al2": {"Vzz_1e21_V_per_m2": -0.83, "asymmetry": 0.2, "Vzz_axis": "along c (towards a neighbouring Ga)", "isotope": "27Al", "quadrupole_coupling_size_MHz": 2.95, "highest_NQR_line_MHz": 0.878}}}, "ground_state": {"method": "r²SCAN", "program": "dft", "energy_above_hull_meV_per_atom": 31, "magnetic_order": "none"}, "notes_on_the_results": {"notes": ["By Löwdin's projections, Al1's p orbital along the axis of Vzz holds 0.74 electrons, and the two across it 0.70 each on average; Al2's p orbital along the axis of Vzz holds 0.71 electrons, and the two across it 0.69 each on average. These counts move charge from anions to cations, so they compare only between sites with like neighbours, and to about 0.03 electron. In our tests an imbalance of under 0.2 electron followed the gradient poorly.", "At Sr, Ag, Ga1, Ga2 and Ga3, a coarser mesh of k-points may change the gradient by up to a quarter, or by 0.04 × 10²¹ V/m² where it is small.", "Where the asymmetry is near 1, Vzz's sign and axis say little."]}, "run_times": {"this_property": ["r²SCAN single point with electric field gradients (10 atoms, 1,960 k-points): 21 s on 16 vCPUs (AMD EPYC).", "r²SCAN single point with electric field gradients (10 atoms, 800 k-points): 28 s on 4 vCPUs (AMD EPYC).", "r²SCAN single point (10 atoms, 384 k-points): 27 s on 4 vCPUs (AMD EPYC).", "Together these used 9.3 vCPU-minutes."]}}